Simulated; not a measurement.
{"formula": "RbAlAs2O7", "space_group": "P-1", "property": "spin–orbit splittings at the band edges", "method": {"name": "r²SCAN with spin–orbit coupling", "program": "dft", "known_error": "In our tests on 11 semiconductors with no atom heavier than tellurium, r²SCAN's split-off energies were typically 5% under the measured ones (in Carrier and Wei, arXiv:cond-mat/0403409), while its gaps are usually too narrow, and its spin splittings have had only one test against measurement (Sakano et al., arXiv:1205.3005)."}, "notes": ["The bands, and so the gap, were made self-consistent with spin–orbit coupling, with no atom moved.", "The crystal has an inversion, which with time reversal keeps every level twofold, so no band's spins are split.", "Coordinates of k are in the reciprocal axes of the conventional cell.", "The remaining notes are on the crystal's structure and ground state.", "The gap in r²SCAN is typically 20 to 30% too narrow, by our tests."], "structure": {"cell": {"a": 6.264, "b": 6.351, "c": 8.261, "alpha": 96.6, "beta": 103.98, "gamma": 102.7}, "sites": [["Rb", "1a", 0, 0, 0], ["Rb", "1b", 0, 0, 0.5], ["Al", "2i", 0.3762, 0.6859, 0.2288], ["As", "2i", 0.1766, 0.472, 0.8139], ["As", "2i", 0.4919, 0.2427, 0.3364], ["O", "2i", 0.0909, 0.677, 0.2712], ["O", "2i", 0.2258, 0.6457, 0.9922], ["O", "2i", 0.2238, 0.6381, 0.66], ["O", "2i", 0.3272, 0.3791, 0.2231], ["O", "2i", 0.3356, 0.2925, 0.8141], ["O", "2i", 0.4221, 0.9896, 0.2283], ["O", "2i", 0.4705, 0.2538, 0.5333]], "relaxed_in": "r²SCAN", "starting_structure": "a measured one from the Crystallography Open Database"}, "values": {"r²SCAN_gap_without_the_coupling_eV": 4.2, "r²SCAN_gap_with_the_coupling_eV": 4.2, "valence_top_at": "near k = (−0.13, 0.04, 0.5)", "conduction_bottom_at": "Γ", "valence_spin_splitting_meV": 0, "valence_spin_splitting_coefficient_α_eV_Å": 0, "conduction_spin_splitting_meV": 0, "conduction_spin_splitting_coefficient_α_eV_Å": 0}, "ground_state": {"method": "r²SCAN", "program": "dft", "energy_above_hull_meV_per_atom": 0, "magnetic_order": "none"}, "notes_on_the_results": {"notes": ["Without the coupling, neither edge is a threefold level that lies clear of the other bands, so no split-off energy is given."]}, "run_times": {"this_property": ["r²SCAN+SOC single point with band energies (22 atoms, 40 k-points, with a search for the band edges over many further k-points): 18 s on 16 vCPUs (AMD EPYC)."]}}